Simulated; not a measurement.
{"formula": "Mg3In4Bi", "space_group": "C2/m", "property": "Bader charges", "method": {"name": "r²SCAN, with Bader's analysis of the density", "program": "our DFT code", "known_error": "In our tests on over 100 crystals, our DFT code's and VASP's mean charges of an element differed by 0.01 e in the median, and by about 0.3 e at most, in perchlorates, where our DFT code's match a calculation with all the electrons."}, "notes": ["Sites are numbered by element in the order of the structure's list, and are given only where an element's atoms differ by 0.05 e or more.", "A Bader charge is not an oxidation state: in a salt it's usually smaller, and in an alloy it also counts how the atoms share the space.", "Our own script averages the atoms' charges, and gives any maximum of the density on a bond between two like atoms of a non-metal or metalloid to those atoms.", "Electrons between the atoms, as in an electride, count as an atom's unless the density has a maximum there.", "The values leave out spin–orbit coupling."], "structure": {"cell": {"a": 21.524, "b": 3.363, "c": 5.445, "beta": 89.16}, "sites": [["Mg", "2a", 0, 0, 0], ["Mg", "4i", 0.1282, 0, 0.588], ["In", "4i", 0.2507, 0, 0.2516], ["In", "4i", 0.3757, 0, 0.9186], ["Bi", "2d", 0, 0.5, 0.5]], "relaxed_in": "r²SCAN", "starting_structure": "a calculated one from the Alexandria database"}, "values": {"mean_charges_e": {"Mg": 1.4, "In": -0.69, "Bi": -1.45}, "charges_of_unlike_sites_e": {"In1": -0.4, "In2": -0.97}, "mean_basin_volumes_Å3": {"Mg": 8.9, "In": 32.0, "Bi": 42.4}}, "ground_state": {"method": "r²SCAN", "program": "our DFT code", "energy_above_hull_meV_per_atom": 93, "magnetic_order": "none"}, "run_times": {"this_property": ["Our DFT code, r²SCAN single point with Bader charges (8 atoms, 450 k-points): 12 s on 16 vCPUs (AMD EPYC)."]}}